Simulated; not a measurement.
{"formula": "K2PuSnBr8", "space_group": "P2/m", "property": "refractive index and optical absorption", "method": {"name": "r²SCAN+rVV10 by independent particles, moved to HSE06's gap, without excitons, local fields, phonons or spin–orbit coupling", "program": "dft", "known_error": "We have no test on magnets, and in our tests on 54 other crystals with direct gaps over 1.2 eV, it missed the refractive index measured below the gap by 3% on average."}, "notes": ["In a magnet one shift for all transitions is crude, and those within an ion's own shell, which colour many such crystals, are missing. With Pu, spin–orbit coupling could lower the edge by anything from almost nothing to about 1.2 eV, and no value from this spectrum is corrected for that. If p, d or f levels of Pu form a band edge, spin–orbit coupling mixes them, which can brighten a weak or forbidden transition, though not one that parity forbids, and can shrink the spread between polarisations. r²SCAN+rVV10 misplaces the f levels of Pu, so the transitions from or to them are unreliable.", "Spin–orbit coupling, which is left out, splits a partly filled f shell, and may change the gap and this spectrum markedly.", "The onsets share the error of HSE06's gap. We have no test on such magnets, and in our tests on four magnetic dioxides of actinides HSE06 missed the measured gap by 0.3 eV on average.", "The remaining notes are on the crystal's structure and ground state.", "A partly filled 5f shell has several states in r²SCAN, and a calculation can end in one that is up to 0.1 eV per atom above the lowest, with another gap and another ranking of the magnetic orders.", "r²SCAN puts the filled 5f levels of plutonium too high and the empty ones too low, so the real gap may be much wider than r²SCAN's, as it was by 1.5 to 2 eV in our tests of three dioxides.", "r²SCAN+rVV10 can choose the wrong magnetic order, or give one to a crystal that really has none."], "caution": "Some of these results are doubtful; see the notes after them.", "structure": {"cell": {"a": 6.777, "b": 8.805, "c": 7.322, "beta": 91.42}, "sites": [["K", "2i", 0, 0.2533, 0], ["Pu", "1g", 0.5, 0, 0.5], ["Sn", "1h", 0.5, 0.5, 0.5], ["Br", "2m", 0.2829, 0, 0.1751], ["Br", "2n", 0.2842, 0.5, 0.1741], ["Br", "4o", 0.2623, 0.2429, 0.6246]], "relaxed_in": "r²SCAN+rVV10", "starting_structure": "a calculated one from the Alexandria database"}, "values": {"refractive_index_at_long_wavelengths": 3.85, "electronic_permittivity": 19.5, "refractive_index_at_589_nm": 2.02, "refractive_index_at_589_nm_by_polarisation": {"at 23° from a": 1.96, "along b": 2.01, "at 24° from c": 2.07}, "birefringence_at_long_wavelengths": 4.878, "birefringence_at_589_nm": 0.112, "abbe_number": null, "onset_of_direct_absorption_at_1_per_μm_eV": 0.16, "onset_above_band_gap_eV": 0.04, "onset_of_direct_absorption_at_10_per_μm_eV": 3.41, "direct_absorption_at_589_nm_per_μm": 1.9, "efficiency_of_an_ideal_solar_cell_0.5_μm_thick_by_direct_absorption_percent": 0.1}, "ground_state": {"method": "r²SCAN+rVV10", "program": "dft", "energy_above_hull_meV_per_atom": 115, "magnetic_order": "antiferromagnetic"}, "notes_on_the_results": {"notes": ["Every transition is moved down by 0.09 eV, which makes the least direct gap 0.16 eV, as in HSE06. The band gap in HSE06 is 0.12 eV, and without phonons nothing is absorbed between the two.", "The transition across r²SCAN+rVV10's least direct gap is weak: its Kane energy 2|p|²/m is 0.15 eV, as a mean over polarisations. No transition at that point up to 3.0 eV higher has a mean Kane energy of 1 eV.", "Some polarisation reaches 1 per μm at 0.16 eV, and each has done so by 1.08 eV. But they don't all reach it at once until 1.76 eV.", "Up to 7 eV, the mean ε₂, smoothed by 0.1 eV, has 5 peaks, of which the lowest in energy and the most prominent are 18 at 0.2 eV, 2.2 at 3.6 eV, 3.4 at 4.6 eV and 4.6 at 6.6 eV.", "Light of 589 nm lies above the direct gap, so the index there is the real part of a complex one, which we haven't tested and which can change fast with the wavelength. The mean index rises by 0.0308 from 656 to 486 nm, for an Abbe number of 33.1, which doesn't count, since the crystal absorbs at or near those wavelengths.", "The mean indices, the absorption, its onsets and the efficiency are from n and k averaged over the three principal polarisations, whose permittivities are the eigenvalues of the complex tensor. The electronic permittivity is the mean of those eigenvalues in the static limit, and so needn't be the mean index squared. At 589 nm the three polarisations have indices of 1.96, 2.01 and 2.07, and coefficients 4πk/λ of 1.2, 2.7 and 1.8 per μm. The onsets that are given for single polarisations are for linear ones, which needn't be these. Where the polarisations differ much, a real film or powder can be far from their mean, depending on its grains' size and orientation.", "Sunlight (AM1.5G) offers 69.0 mA/cm² above the band gap of 0.12 eV, of which a film 500 nm thick on a mirror, with no reflection at its front, absorbs 42.5. With only the radiative loss of a perfect absorber with that gap, a film's efficiency would be 0.1%.", "At photon energies where a polarisation has a negative ε₁ and an ε₂ under 0.05, it reflects light and hardly absorbs it, so its k counts as zero in the absorption, the onsets and the efficiency.", "Where absorption is strong near so narrow a direct gap, a small error in that gap changes the index greatly, even at long wavelengths. So the index, the permittivity and any birefringence may be far off.", "The remaining notes are on the crystal's structure and ground state.", "The ground state's moments on plutonium are the spins alone, without the orbital moments that spin–orbit coupling brings. The real moments on plutonium, and their order, may be quite different, or they may vanish."]}, "run_times": {"this_property": ["HSE06 single point with band energies, 5 runs (24 atoms, 12 k-points, spin-polarised): from 24 min to 1.8 h (both of those: bands at 5 k-points) on 32 vCPUs (Intel Xeon), summing to 4.0 h.", "PBEsol+U single point, 2 runs (24 atoms, 4 k-points, spin-polarised): 26 to 31 s each on 4 vCPUs (Intel Xeon).", "PBEsol+U search for the lowest filling of the orbitals (24 atoms, 4 k-points, spin-polarised, light settings): 4.3 min on 4 vCPUs (Intel Xeon).", "r²SCAN+rVV10 single point with independent-particle optics, 2 runs (24 atoms, 120 k-points, spin-polarised): 4.9 min (1 k-point for the optics, 57 empty bands) and 2.0 h (171 empty bands, k·p interpolation between the k-points) on 16 vCPUs (Intel Xeon).", "Together these used 162 vCPU-hours."]}}